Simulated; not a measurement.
{"formula": "Y2Au4Zn5", "space_group": "Fmmm", "property": "optical response and colour of a metal", "method": {"name": "r²SCAN", "program": "dft", "known_error": "In our tests on 21 metals, its reflectance near 633 nm missed the measured one by 4 percentage points in the median, but by 19 to 28 in copper, TiN and AuAl₂, and in an earlier test by 38 in VN."}, "notes": ["The spectrum is that of independent particles, without local fields or spin–orbit coupling. The free electrons' damping isn't calculated, but taken as 0.1 eV. The transitions between bands are smeared by 0.1 eV, and their lifetimes, which would smooth peaks and dips, are left out.", "A reflectance is a flat surface's at normal incidence, and the colour is that of its mirror reflection in daylight. They and ε are means over polarisations. The film is free-standing and has that mean ε, and the sunlight is AM1.5G. The sphere is far smaller than the wavelength, and a value for a range is a mean over photon energy.", "r²SCAN puts the filled d bands of Au too high, so any transitions from them begin too low, in a true metal by some tenths of an eV.", "The lowest plasmon is taken as the first energy at which ε₁ rises through zero with an ε₂ under 2, or under 5 if that zero is sharp. The strongest peak of energy loss can lie far higher. Over 8 eV ε₁ often grazes zero, so the plasmon can be many eV wide, and another zero could have counted. Its energy hasn't been tested against measurement."], "values": {"unscreened_plasma_energy_of_free_electrons_eV": 2.82, "least_unscreened_plasma_energy_over_polarisations_eV": 2.33, "polarisation_of_plasmon_and_onset": "along b", "lowest_plasmon_eV": 11.34, "interband_onset_eV": null, "reflectance_percent": {"450 nm": 52, "550 nm": 61, "633 nm": 65, "650 nm": 66}, "permittivity_at_633_nm": {"ε1": -11, "ε2": 21}, "interband_ε2": {"0.5 eV": 91, "0.75 eV": 81, "1 eV": 44, "1.25 eV": 34, "1.5 eV": 34, "2 eV": 20, "3 eV": 10, "5 eV": 6.7}, "plasmonic_quality_−ε1/ε2_at_633_nm": 0.52, "colour_CIELAB": {"L*": 82, "a*": 0, "b*": 9, "C*": 9}, "sunlight_absorbed_by_an_opaque_piece_percent": 37, "daylight_through_a_10_nm_film_percent": 26, "width_of_hyperbolic_range_eV": 0.0, "absorption_of_a_small_sphere_in_water_um2_per_um3": {"400 to 700 nm": 19, "700 to 1350 nm": 4.3}, "mean_interband_ε2_from_800_to_2500_nm": 56}, "structure": {"cell": {"a": 5.319, "b": 9.046, "c": 17.207}, "sites": [["Y", "8i", 0, 0, 0.375], ["Au", "16m", 0, 0.1607, 0.13], ["Zn", "4a", 0, 0, 0], ["Zn", "8e", 0.25, 0.25, 0], ["Zn", "8f", 0.25, 0.25, 0.25]], "relaxed_in": "r²SCAN", "starting_structure": "a calculated one from the Alexandria database"}, "ground_state": {"method": "r²SCAN", "program": "dft", "energy_above_hull_meV_per_atom": 24, "magnetic_order": "none"}, "notes_on_the_results": {"notes": ["The free electrons' plasma energy is 2.82 eV (3.0 along a, 3.1 along b and 2.3 along c). The plasmon is given for light polarised along b, where the crystal conducts best. That polarisation's ε₁ first rises through zero at 0.33 eV, but with an ε₂ of 114 that is too damped to count as a plasmon. The lowest zero that is sharp, or has little loss, is the plasmon at 11.34 eV.", "Up to 8 eV, the mean ε₂ of the transitions between bands has a local peak of 100 at 0.6 eV. For light polarised along b, the ε₂ of the transitions between bands is already over 1 at 0.3 eV, the lowest energy that is looked at, so no onset is given. A clear window, in which it stays under 1 just above the plasmon, is looked for only where the plasmon lies under 5 eV.", "At 633 nm, by axis, ε is −4.7 + 18i along a, −11 + 14i along b and −16 + 30i along c. Depending on the polarisation, it reflects 58% along a, 68% along b and 71% along c, a contrast of 13 points.", "The absorption of a small sphere of it in water has no strong, clear peak between 0.5 and 5 eV, but rises to 75 μm² per μm³ by 5 eV. The sphere's plasmon needs ε₁ near −3.5 and a small ε₂.", "From 2.76 eV to 3.35 eV, ε₁ is negative for one polarisation and positive for another, and that is the widest of several such stretches. But to count as hyperbolic it has to be larger in size than ε₂ in both, and no such range is 0.05 eV wide. Within that stretch it comes nearest at 3.24 eV, where ε is −1.8 + 12i along a, 0.48 + 10i along b and −3.8 + 9.5i along c."]}, "run_times": {"this_property": ["r²SCAN single point with independent-particle optics (11 atoms, 300 k-points, 150-point k-mesh for the optics, 151 bands, k·p interpolation between the k-points): 2.2 min on 4 vCPUs (AMD EPYC)."]}}